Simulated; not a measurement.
{"material": "amorphous Al₅₀Li₂₅Si₁₃P₁₂ oxide", "family": "silicate glasses and oxynitrides", "design": {"base": "Al", "second": "Si", "second_percent": 13, "third": "Li", "third_percent": 25, "fourth": "P", "fourth_percent": 12, "nitrogen": 0}, "nominal_atomic_percent": {"Al": 20.53, "Li": 10.27, "O": 58.93, "P": 4.93, "Si": 5.34}, "method": "One cell of this glass, which learned potentials quenched from the melt and DFT then relaxed. One cell's values scatter about the glass's. Springs kept the hot anions from pairing. So fast a quench leaves more disorder than a real glass has, and the composition may really crystallise or unmix. VASP then calculated the cells in r²SCAN+rVV10 at one k-point, without spin. A cell counts as relaxed if no force is over 0.15 eV/Å. A learned potential proposes how the ions follow a strain or a field, and directions in which it slides are pinned. That can leave one cell's modulus a fifth too high. The moduli are Voigt's averages, an upper bound. Neighbours are counted within 1.32 times the cation's usual distance to its three nearest anions, and their means are over the cations. The mean bond length averages each kind of bond's median. The formation energy is from the elements' crystals and molecules, whose runs had their own cutoff and k-meshes, with no correction. The electrons' responses are plain r²SCAN's. The spectrum is of independent electrons on a finer mesh, with the empty bands raised by HSE06's shift. Tauc's line is fitted where α is 30,000 to 200,000 per cm, and no gap is given where it ends well below the cells' lowest transitions. The index is at 633 nm, from ε∞ in a finite field, with that spectrum's dispersion.", "check_against_measurements": {"summary": "Against measurements on dense films and bulk glasses of oxides and oxynitrides, this method's mean error, and its root-mean-square error in a change, were: density 1% low and 5% (45 cases); Young's modulus 18% low and 21% (29 cases); index 1% high and 3% (34 cases); dielectric constant κ 3% low and 37% (76 cases); Tauc gap 13% low and 23% (31 cases, and 1 with no value). Over amorphous materials of all sorts, they were 1% high and 2% for 50 bond lengths, and 1% high and 13% for 53 coordination numbers. No formation energy or thermal conductivity was compared.", "properties": {"density": {"bar": "met", "least_change_taken_as_resolved": "12%"}, "Young's modulus": {"bar": "missed, with an error in a change of 21% (23% among films), against a bar of 11% and 64% for predicting no change", "least_change_taken_as_resolved": "26%"}, "refractive index": {"bar": "missed, with an error in a change of 4.1% among films, against a bar of 3.5% and 19% for predicting no change", "least_change_taken_as_resolved": "7%"}, "dielectric constant κ": {"bar": "missed, with an error in a change of 37% (45% among films), against a bar of 15% and 90% for predicting no change", "least_change_taken_as_resolved": "45%"}, "Tauc gap": {"bar": "missed, with an error in a change of 23%, against a bar of 9% and 39% for predicting no change", "least_change_taken_as_resolved": "26%"}, "mean bond length": {"bar": "missed, with an error in a change of 2.7% among films, against a bar of 2% and 22% for predicting no change", "least_change_taken_as_resolved": "4%"}, "mean coordination number": {"bar": "missed, with an error in a change of 13% (15% among films), against a bar of 10% and 69% for predicting no change", "least_change_taken_as_resolved": "17%"}}}, "atoms_in_the_cell": {"Al": 20, "Li": 11, "O": 60, "P": 5, "Si": 6}, "density_g_per_cm3": 2.633, "youngs_modulus_gpa": 93.342, "mean_coordination": 3.976, "mean_bond_length_angstrom": 1.771, "formation_energy_ev_per_atom": -2.949, "bulk_modulus_gpa": 53.881, "shear_modulus_gpa": 38.53, "failures": [], "structure_from_the_learned_potential": {"cubic_cell_side_angstrom": 10.612, "positions_angstrom": {"Al": [[4.58, 4.384, 4.439], [6.584, 4.307, 8.165], [7.7, 1.972, 6.269], [0.729, 5.989, 8.898], [3.73, 5.304, 7.391], [1.1, 8.414, 10.442], [2.071, 8.238, 4.091], [0.657, 0.329, 4.157], [7.819, 8.842, 2.765], [1.816, 3.342, 8.166], [5.291, 10.58, 2.145], [9.091, 2.683, 9.111], [0.973, 3.571, 0.179], [4.778, 2.103, 7.093], [4.086, 3.951, 10.028], [6.174, 10.207, 7.502], [9.904, 10.521, 9.787], [10.108, 7.237, 4.437], [10.315, 9.298, 2.043], [10.535, 6.104, 1.489]], "Li": [[5.946, 10.493, 4.891], [2.186, 0.642, 0.941], [9.806, 4.648, 4.215], [8.506, 5.54, 9.848], [5.009, 6.886, 4.76], [2.312, 10.563, 8.66], [0.938, 8.553, 7.117], [6.844, 3.233, 0.495], [1.614, 2.905, 5.093], [5.45, 6.964, 9.158], [7.888, 0.758, 1.042]], "O": [[8.851, 1.245, 10.049], [4.456, 1.215, 2.988], [4.981, 5.01, 8.788], [9.73, 5.729, 8.219], [0.605, 10.08, 0.299], [6.375, 2.911, 7.067], [3.869, 4.883, 0.851], [8.188, 2.551, 4.67], [3.322, 3.225, 4.367], [2.727, 9.418, 7.204], [10.097, 3.338, 1.374], [9.133, 2.086, 7.345], [3.537, 8.153, 5.149], [9.365, 8.627, 3.629], [4.723, 5.678, 3.285], [5.201, 2.634, 10.178], [5.193, 0.816, 8.352], [4.558, 1.218, 5.612], [2.477, 3.349, 9.825], [1.625, 2.453, 1.578], [10.444, 1.087, 2.729], [6.832, 9.298, 8.795], [7.367, 2.369, 2.23], [1.963, 5.152, 7.909], [7.132, 0.357, 6.314], [0.385, 3.249, 3.755], [8.401, 7.867, 7.425], [5.192, 9.089, 6.591], [10.368, 0.426, 5.637], [0.909, 7.799, 5.289], [10.566, 6.054, 3.216], [3.894, 9.504, 1.962], [1.127, 2.337, 6.88], [9.165, 8.932, 9.523], [6.399, 5.134, 1.304], [3.889, 7.197, 7.542], [0.961, 7.707, 8.885], [7.313, 5.493, 7.165], [0.158, 3.211, 9.219], [8.684, 9.723, 1.501], [0.201, 7.795, 1.186], [5.825, 0.34, 0.505], [2.735, 7.43, 2.63], [0.781, 5.391, 0.056], [7.384, 7.061, 9.59], [4.526, 5.323, 5.861], [3.561, 3.271, 7.496], [7.761, 3.801, 9.383], [6.434, 9.807, 3.198], [2.802, 8.155, 0.185], [2.191, 1.009, 4.484], [4.831, 7.287, 1.23], [0.235, 0.243, 8.277], [3.321, 0.599, 10.1], [9.262, 6.186, 5.563], [5.98, 3.395, 4.091], [7.306, 7.139, 2.763], [8.021, 4.582, 3.278], [1.144, 9.521, 3.213], [8.872, 5.778, 1.039]], "P": [[7.36, 3.149, 3.51], [3.769, 8.474, 6.671], [7.962, 8.266, 8.89], [3.528, 8.113, 1.514], [0.304, 2.546, 2.423]], "Si": [[3.655, 1.631, 4.299], [10.568, 1.225, 7.006], [8.711, 6.25, 7.06], [4.837, 1.041, 10.026], [4.912, 5.691, 1.707], [7.704, 5.75, 2.109]]}}, "structure_relaxed_by_dft": {"cubic_cell_side_angstrom": 10.619, "positions_angstrom": {"Al": [[4.582, 4.387, 4.44], [6.579, 4.311, 8.168], [7.704, 1.976, 6.278], [0.728, 5.988, 8.909], [3.723, 5.299, 7.394], [1.111, 8.416, 10.448], [2.08, 8.248, 4.092], [0.654, 0.323, 4.164], [7.836, 8.855, 2.761], [1.814, 3.339, 8.176], [5.3, 10.59, 2.139], [9.095, 2.688, 9.123], [0.981, 3.566, 0.18], [4.777, 2.11, 7.097], [4.084, 3.956, 10.035], [6.173, 10.218, 7.505], [9.904, 10.524, 9.811], [10.116, 7.239, 4.438], [10.334, 9.298, 2.037], [10.551, 6.107, 1.488]], "Li": [[5.948, 10.499, 4.883], [2.198, 0.635, 0.956], [9.815, 4.649, 4.233], [8.503, 5.541, 9.851], [4.997, 6.883, 4.764], [2.297, 10.586, 8.648], [0.927, 8.551, 7.124], [6.844, 3.226, 0.497], [1.621, 2.921, 5.113], [5.428, 6.978, 9.16], [7.904, 0.769, 1.059]], "O": [[8.858, 1.25, 10.063], [4.458, 1.206, 2.99], [4.977, 5.009, 8.79], [9.736, 5.734, 8.231], [0.608, 10.079, 0.304], [6.376, 2.913, 7.073], [3.867, 4.892, 0.846], [8.19, 2.572, 4.685], [3.329, 3.224, 4.36], [2.716, 9.416, 7.204], [10.117, 3.332, 1.376], [9.134, 2.086, 7.356], [3.54, 8.16, 5.155], [9.381, 8.628, 3.623], [4.732, 5.678, 3.286], [5.201, 2.641, 10.179], [5.198, 0.823, 8.354], [4.559, 1.223, 5.617], [2.479, 3.348, 9.834], [1.636, 2.451, 1.581], [10.459, 1.094, 2.74], [6.843, 9.313, 8.79], [7.373, 2.368, 2.248], [1.957, 5.153, 7.915], [7.133, 0.36, 6.315], [0.398, 3.257, 3.754], [8.404, 7.872, 7.435], [5.18, 9.1, 6.612], [10.371, 0.424, 5.644], [0.91, 7.812, 5.286], [10.578, 6.059, 3.217], [3.909, 9.513, 1.942], [1.122, 2.333, 6.897], [9.165, 8.942, 9.524], [6.406, 5.138, 1.3], [3.884, 7.198, 7.543], [0.959, 7.705, 8.897], [7.316, 5.495, 7.172], [0.154, 3.215, 9.23], [8.706, 9.735, 1.498], [0.211, 7.795, 1.184], [5.829, 0.346, 0.499], [2.751, 7.447, 2.634], [0.793, 5.39, 0.061], [7.383, 7.077, 9.6], [4.515, 5.324, 5.863], [3.557, 3.272, 7.501], [7.76, 3.801, 9.382], [6.448, 9.818, 3.189], [2.809, 8.148, 0.188], [2.192, 1.001, 4.491], [4.838, 7.293, 1.231], [0.225, 0.242, 8.295], [3.322, 0.593, 10.099], [9.277, 6.193, 5.572], [5.984, 3.407, 4.088], [7.323, 7.151, 2.757], [8.028, 4.586, 3.275], [1.149, 9.528, 3.207], [8.89, 5.774, 1.037]], "P": [[7.364, 3.16, 3.519], [3.764, 8.476, 6.679], [7.963, 8.277, 8.898], [3.539, 8.121, 1.513], [0.317, 2.547, 2.428]], "Si": [[3.656, 1.629, 4.301], [10.566, 1.221, 7.019], [8.716, 6.254, 7.069], [4.839, 1.046, 10.024], [4.916, 5.694, 1.706], [7.714, 5.757, 2.104]]}}, "run_times": ["melt and quench on the learned potential PET-MAD-S 1.6 (with VASP's single points, to correct its pressure), 6 runs (100 to 102 atoms): 6,341 to 11,165 s each on 4 vCPUs (AMD EPYC).", "r²SCAN+rVV10 relaxation in VASP, 6 runs (100 to 102 atoms): 157 to 369 s each on 16 vCPUs (AMD EPYC, Intel Xeon).", "r²SCAN response to a field in VASP, 4 runs (100 to 102 atoms): 457 to 1,172 s each on 16 vCPUs (AMD EPYC, Intel Xeon).", "r²SCAN+rVV10 force constants in VASP, 4 runs (100 to 102 atoms): 540 to 631 s each on 16 vCPUs (AMD EPYC, Intel Xeon).", "r²SCAN+rVV10 elastic constants in VASP, with no result: 924 s on 16 vCPUs (Intel Xeon).", "HSE06 levels in VASP, 4 runs (100 to 102 atoms): 95 to 147 s each on 16 vCPUs (AMD EPYC).", "r²SCAN optical spectrum in VASP, 4 runs (100 to 102 atoms): 336 to 627 s each on 16 vCPUs (AMD EPYC, Intel Xeon).", "r²SCAN+rVV10 elastic constants in VASP, 5 runs (100 to 102 atoms): 670 to 1,472 s each on 16 vCPUs (AMD EPYC)."]}